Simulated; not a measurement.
{"formula": "LiTlCaO3", "space_group": "P2_1/m", "property": "relaxed structure and formation energy", "method": {"name": "r²SCAN", "program": "our DFT code", "known_error": "On oxides and halides in our tests, it missed measured formation enthalpies by 0.07 eV per atom and volumes by 1% on average. Its competing phases and elements may have used any of our builds. Put on one zero, their energies agreed within 0.13 meV per atom in nine of ten, but about one magnetic run in fifty ended in another state."}, "notes": ["A learned potential took the relaxation's first steps, and DFT finished it. No distortion of lower symmetry was looked for, except any that an order of spins or orbitals brings, so the crystal may be unstable against one.", "The values with spin–orbit coupling rest on a further run, with no atom moved. All the others leave it out. In our tests on six compounds, our DFT code and VASP differed by 0.01 eV per atom on average in the coupling's effect on the formation energy.", "The hull is built from a list of measured and predicted phases of these elements, in the same method. Most of those were relaxed by a learned potential and then loosely by DFT, which in a few left the potential's cell as it was.", "Without spin–orbit coupling, which lowers free atoms of Tl, Pb, Bi and Po, the cohesive energy is too high.", "A label such as O1 counts that element's sites, in the structure's order.", "The formation energy is relative to bcc Li, hcp Tl, fcc Ca and O₂ molecules.", "Our list of phases has no other structure of this formula, so none was compared.", "The gap in r²SCAN is typically 20 to 30% too narrow, by our tests."], "values": {"formation_energy_eV_per_atom": -1.847, "energy_above_hull_meV_per_atom": 79, "cohesive_energy_eV_per_atom": 4.22, "band_gap_eV": 1.57, "gap_is_direct": false, "least_direct_gap_eV": 1.88, "density_g_per_cm3": 6.48, "volume_Å3_per_atom": 12.8, "magnetic_order": "none", "formation_energy_with_spin_orbit_eV_per_atom": -1.832, "band_gap_with_spin_orbit_eV": 1.56, "least_direct_gap_with_spin_orbit_eV": 1.87, "dimensions_of_bonding": 3, "is_polar": false, "nearest_neighbours_Å": {"Li–O": 1.86, "Tl–O": 2.2, "Ca–O": 2.36}, "neighbours": {"Li": "4 O (1 at 1.86, 1 at 1.87 and 2 at 1.92 Å) [LiO₄ tetrahedron, angles 101 to 119°]", "Tl": "6 O at 2.20 to 2.38 Å [TlO₆ octahedron, angles 83 to 107°]", "Ca": "7 O at 2.36 to 2.59 Å", "O1": "3 Tl (1 at 2.28 and 2 at 2.33 Å) and 2 Ca at 2.45 Å", "O2": "1 Li at 1.86 Å, 3 Ca (1 at 2.36 and 2 at 2.49 Å) and 2 Tl at 2.38 Å", "O3": "3 Li (1 at 1.87 and 2 at 1.92 Å), 1 Tl at 2.20 Å and 2 Ca at 2.59 Å"}, "shortest_distances_of_other_pairs_Å": {"Li–Li": 2.26, "Li–Tl": 2.67, "Li–Ca": 2.76, "Tl–Tl": 3.32, "Ca–Ca": 3.32, "Tl–Ca": 3.38}, "lowest_mixture_of_other_formulas": [{"formula": "LiTlO2", "space_group": "P4/nmm", "share_of_atoms": 0.667, "formation_energy_eV_per_atom": -1.279, "structure_is_from": "our own calculations"}, {"formula": "CaO", "space_group": "Fm-3m", "share_of_atoms": 0.333, "formation_energy_eV_per_atom": -3.219, "structure_is_from": "the Materials Project"}], "energy_above_that_mixture_meV_per_atom": 79}, "structure": {"cell": {"a": 6.882, "b": 3.317, "c": 6.861, "beta": 101.34}, "sites": [["Li", "2e", 0.0874, 0.25, 0.0895], ["Tl", "2e", 0.6851, 0.25, 0.6584], ["Ca", "2e", 0.7106, 0.25, 0.1711], ["O", "2e", 0.3472, 0.25, 0.584], ["O", "2e", 0.3608, 0.25, 0.1054], ["O", "2e", 0.9973, 0.25, 0.8132]], "relaxed_in": "r²SCAN", "before_relaxation": {"source": "a calculated one from the Alexandria database", "space_group": "P2_1/m", "cell": {"a": 6.963, "b": 3.368, "c": 6.968, "beta": 101.67}, "sites": [["Li", "2e", 0.0873, 0.25, 0.0897], ["Tl", "2e", 0.6847, 0.25, 0.659], ["Ca", "2e", 0.7088, 0.25, 0.1715], ["O", "2e", 0.3478, 0.25, 0.5849], ["O", "2e", 0.3615, 0.25, 0.1028], ["O", "2e", 0.9979, 0.25, 0.8118]]}}, "notes_on_the_results": {"notes": ["Through its 4 O, Li shares edges with 2 Li, 2 Tl and 3 Ca, and corners with 2 Li (Li–O–Li 119°), 1 Tl and 3 Ca. Through its 6 O, Tl shares edges with 2 Li, 4 Tl and 4 Ca, and corners with 1 Li and 6 Ca. Through its 7 O, Ca shares faces with 2 Ca, edges with 3 Li, 4 Tl and 2 Ca, and corners with 3 Li and 6 Tl.", "No moments survive from a start with parallel spins.", "The band gap is indirect, from the zone-boundary point k = (0.5, 0, −0.5) to Γ. The least direct gap lies at Γ. Here k is in the reciprocal axes of the conventional cell."]}, "run_times": {"relaxation_and_ground_state": ["The learned potential PET-MAD, first guess at the structure, which DFT may not use (12 atoms): 12 s on 4 vCPUs (Intel Xeon).", "Our DFT code, r²SCAN single point, 3 runs (12 atoms): from 4 s (36 k-points) to 18 s (252 k-points) on 4 vCPUs (Intel Xeon), summing to 32 s.", "Our DFT code, r²SCAN relaxation (12 atoms, 72 k-points, 5 steps): 11 s on 4 vCPUs (Intel Xeon).", "Our DFT code, r²SCAN single point with band energies (12 atoms, 72 k-points, bands at 136 k-points): 14 s on 16 vCPUs (Intel Xeon).", "Our DFT code, r²SCAN single point with band energies (12 atoms, 72 k-points, bands at 25 k-points): 7 s on 4 vCPUs (Intel Xeon).", "Our DFT code, r²SCAN+SOC single point with band energies (12 atoms, 36 k-points, bands at 14 k-points): 9 s on 16 vCPUs (Intel Xeon).", "Together these used 10 vCPU-minutes."]}}